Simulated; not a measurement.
{"formula": "BeSeO3·H2O", "space_group": "P2_12_12_1", "property": "dielectric response", "method": {"name": "r²SCAN perturbation theory, at 0 K", "program": "dft"}, "notes": ["Harmonic stretches of bonds to H lie several per cent above the real ones.", "Any group that turns in the real crystal, and would add to the static permittivity, is held here in one orientation.", "The indices and the reflectance, at normal incidence, hold well below the gap and above the vibrations, and the polarisability is by Clausius and Mossotti's relation. A single permittivity is a mean over directions, and the single index and the reflectance follow from the mean electronic permittivity. The principal indices are listed lowest first, and the birefringence is their spread.", "Tensors have x along a and y in the plane of a and b, and a Born tensor is that of the atom at its site's listed position, with a row for each direction of the field. An element's sites are numbered in the structure's order.", "The listed frequencies are harmonic, at Γ and transverse, with each degenerate set given once. Stability away from Γ wasn't calculated.", "The static permittivity is for a cell that keeps its shape, so it leaves out any part from a piezoelectric strain.", "The remaining notes are on the crystal's structure and ground state.", "The gap in r²SCAN is typically 20 to 30% too narrow, by our tests."], "structure": {"cell": {"a": 5.593, "b": 7.524, "c": 7.819}, "sites": [["Be", "4a", 0.114, 0.2383, 0.2323], ["H", "4a", 0.1325, 0.5918, 0.5588], ["H", "4a", 0.2269, 0.5381, 0.1845], ["Se", "4a", 0.2077, 0.0842, 0.5764], ["O", "4a", 0.091, 0.0874, 0.0836], ["O", "4a", 0.1614, 0.767, 0.2117], ["O", "4a", 0.21, 0.8302, 0.8841], ["O", "4a", 0.2336, 0.4152, 0.142]], "relaxed_in": "r²SCAN", "starting_structure": "a calculated one from the Materials Project"}, "values": {"static_permittivity": 5.52, "electronic_permittivity": 2.8, "ionic_permittivity": 2.73, "refractive_index": 1.67, "principal_refractive_indices": [1.617, 1.688, 1.709], "birefringence": 0.091, "reflectance_below_the_gap": 0.063, "electronic_polarisability_Å3_per_formula_unit": 7.35, "static_permittivity_tensor": [[4.42, 0, 0], [0, 6.03, 0], [0, 0, 6.12]], "electronic_permittivity_tensor": [[2.62, 0, 0], [0, 2.92, 0], [0, 0, 2.85]], "born_charges_e": [{"site": "Be", "mean": 2.07, "tensor": [[1.84, -0.09, -0.04], [-0.27, 2.16, 0.21], [-0.05, -0.1, 2.21]]}, {"site": "H1", "mean": 0.74, "tensor": [[1.04, -0.02, 0.58], [0.2, 0.32, 0.19], [0.52, -0.02, 0.87]]}, {"site": "H2", "mean": 0.68, "tensor": [[0.46, -0.19, 0.01], [-0.2, 1.22, 0.12], [0.02, -0.1, 0.36]]}, {"site": "Se", "mean": 2.61, "tensor": [[2.05, -0.26, 0.3], [-0.37, 2.89, 0.13], [0.33, -0.22, 2.9]]}, {"site": "O1", "mean": -1.66, "tensor": [[-1.45, 0.38, -0.17], [0.97, -2.09, -0.39], [-0.03, -0.45, -1.42]]}, {"site": "O2", "mean": -1.58, "tensor": [[-1.51, -0.25, 0.28], [-0.74, -1.84, 0.53], [0.76, 0.52, -1.39]]}, {"site": "O3", "mean": -1.53, "tensor": [[-1.13, 0.01, 0.4], [-0.07, -1.12, -0.34], [-0.14, -0.52, -2.34]]}, {"site": "O4", "mean": -1.33, "tensor": [[-1.29, 0.07, 0.28], [-0.1, -1.54, 0.2], [0.3, 0.3, -1.18]]}], "infrared_active_frequencies_cm-1": [105, 106, 112, 113, 124, 130, 135, 138, 147, 170, 177, 187, 217, 219, 240, 258, 261, 272, 292, 309, 318, 328, 338, 365, 387, 387, 408, 448, 451, 460, 463, 503, 544, 636, 638, 647, 678, 685, 691, 704, 713, 732, 733, 745, 749, 754, 771, 776, 779, 782, 794, 822, 827, 851, 859, 864, 878, 906, 942, 971, 1695, 1700, 1702, 3154, 3163, 3177, 3362, 3372, 3374], "permittivity_that_each_adds": [0.04, 0.01, 0.03, 0.2, 0.01, 0.0, 0.01, 0.0, 0.06, 0.07, 0.04, 0.04, 0.0, 0.0, 0.05, 0.02, 0.0, 0.03, 0.11, 0.01, 0.03, 0.0, 0.0, 0.0, 0.28, 0.01, 0.07, 0.0, 0.02, 0.04, 0.01, 0.02, 0.05, 0.01, 0.19, 0.04, 0.03, 0.27, 0.05, 0.0, 0.0, 0.08, 0.2, 0.17, 0.02, 0.02, 0.09, 0.02, 0.06, 0.01, 0.03, 0.01, 0.0, 0.0, 0.02, 0.0, 0.02, 0.0, 0.01, 0.01, 0.0, 0.01, 0.01, 0.03, 0.02, 0.0, 0.03, 0.0, 0.0], "other_optical_frequencies_cm-1": [67, 95, 128, 162, 195, 222, 268, 306, 345, 354, 441, 524, 641, 678, 704, 723, 741, 769, 774, 876, 892, 1696, 3144, 3356], "highest_polar_longitudinal_frequency_cm-1": 3409}, "ground_state": {"method": "r²SCAN", "program": "dft", "energy_above_hull_meV_per_atom": 0, "magnetic_order": "none"}, "notes_on_the_results": {"notes": ["Of the 2.73 that the ions add to the mean permittivity, 0.28 comes from the vibration at 387 cm⁻¹ (kinetic energy 79% O and 13% Be) and 0.27 from that at 685 cm⁻¹ (57% Be, 24% H and 16% O). The lowest vibration that adds 0.1 or more is at 113 cm⁻¹ (66% O and 32% Se), and adds 0.20. The polar vibrations' mean frequency, weighted by what each adds and taken over inverse squares, is 280 cm⁻¹. That leaves out those under 113 cm⁻¹, which together add only 0.07.", "The lowest optical vibration's kinetic energy is 53% Se and 46% O, and the highest one's 94% H."], "on_the_method": {"known_error": "In our tests against measurements, in r²SCAN, electronic permittivities of main-group and closed-shell compounds were typically 4% too high (65 crystals), and static ones under 20 were 4% off (85, mostly measured at room temperature), but no tested crystal was molecular or hydrogen-bonded."}}, "run_times": {"this_property": ["r²SCAN DFPT Γ-point phonons, permittivity and Born charges with their ground state (32 atoms, 36 k-points, further k-points of its own for the field's response): 80 s on 16 vCPUs (AMD EPYC)."]}}